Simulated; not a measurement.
{"material": "amorphous Al₁O₀.₃₃N₀.₇₈ on monolayer MoSe₂", "family": "amorphous insulators on monolayer channels", "design": {"channel": "MoSe2", "host": "Al", "guest": null, "share": 0.1, "nitrogen": 0.7}, "what": "one periodic stack of amorphous Al₁O₀.₃₃N₀.₇₈ and monolayer MoSe₂, with two interfaces", "formula": "Al78Mo12H8N62O28Se24", "method": "A stack is periodic, with one perfect trigonal prismatic sheet of 12 formula units between the two faces of a film of the insulator. The film was melted and quenched alone by the learned potential PET-MAD, with every mass set to 25 u, and four hydrogens on each face, which extra anions balance (two H₂O in an oxide). Restraints kept it within 21 Å, the anions apart, and each hydrogen on an anion near its face. That potential, with D3's dispersion, laid the sheet on the film and set the stack's height. Then r²SCAN+rVV10 relaxed its atoms for up to about eight steps at Γ, and r²SCAN at one other k-point lined up the sheet and the film's middle by the potentials at their atoms. The insulator's edges are medians over 6 cells of the glass alone, which PET-MAD quenched and r²SCAN relaxed. They are from PBE0 with 1/ε∞ of exact exchange, in one snapshot of PET-MAD's zero-point and 300 K vibrations. The sheet is cut from the 2H crystal, as r²SCAN+rVV10 relaxes that. Its edges are the free sheet's in HSE06, each moved as spin–orbit coupling moves r²SCAN's. The code is our DFT code, but for the crystal, the spin–orbit shifts and the glass's ε∞, which are VASP's.", "check_against_measurements": {"summary": "This method failed its check, against 20 barriers for holes by photoemission on MoS₂ and WS₂ of one or more layers. A change of insulator was 1.31 eV off (root mean square), where 0.5 was allowed and predicting no change gives 1.28. The values were 1.0 eV off, and the worst, one each of TiO₂ and ZnO, 2.5 eV. Three changes of channel on silica were 0.95 eV off, against 0.57. Six conduction edges by internal photoemission were from 0.4 eV too low to 1.4 eV too high. These figures are from before hydrogen was tethered to the anions in the melt. The channel's gap, which the barrier for electrons subtracts, is unchecked, as are the density, the permittivity and the bonds.", "properties": {}}, "caveats": ["The barriers rest on the dipoles of the film's faces, which the potential and the assumed amount of hydrogen set, and the standard errors leave that out. The potential feels no long-range field, and nothing keeps a film unpolarised. So a stack's barriers are for the film's middle, between faces whose own can differ by 2 eV. An insulator that is grown on a sheet may meet it quite differently, and its screening of the sheet's gap isn't included.", "A stack has a gap if r²SCAN gives it over 0.3 eV at its one k-point. The others are averaged in, and the mean is unsound if they are the majority.", "By our own rule, a cell is partly crystallised if its cations' strongest Bragg peak is over half a perfect crystal's. Glassy ones have 0.15 to 0.4 of it, and some lie between.", "The hybrid's gaps of these glasses can miss those of real films by about 2 eV either way. Silica's is 9.9 eV against a measured 8.9 (Afanas'ev and Stesmans, 2000).", "The quick quench leaves defects in some films, such as molecules of water, or silicon with under four anions."], "this_stack": {"electron_barrier_ev": 1.218, "hole_barrier_ev": 1.345, "r2scan_gap_at_one_k_point_ev": 1.29}, "mean_of_all_stacks": {"electron_barrier_ev": 1.327, "hole_barrier_ev": 1.237, "percent_with_a_gap": 93.75}, "partly_crystallised": false, "strongest_bragg_peak_of_the_cations": 0.243, "closest_pair_across_without_hydrogen": {"atoms": "Se–O", "angstrom": 3.06}, "hydrogens_on_no_anion": 0, "oxygens_with_two_or_more_hydrogens": 0, "quench_ps": 14.4, "structure_from_learned_potential": {"lattice_angstrom": [[11.46, 0.0, 0.0], [-5.73, 9.924, 0.0], [0.0, 0.0, 25.052]], "sites_fractional": [["Mo", 0.1532, 0.6471, 0.062], ["Se", 0.8233, 0.318, 0.9944], ["Se", 0.8218, 0.3145, 0.1257], ["Mo", 0.32, 0.9815, 0.0615], ["Se", 0.9888, 0.6496, 0.9952], ["Se", 0.9865, 0.6465, 0.128], ["Mo", 0.1539, 0.1476, 0.0615], ["Se", 0.8227, 0.8126, 0.9948], ["Se", 0.8195, 0.8144, 0.1274], ["Mo", 0.3209, 0.4805, 0.0612], ["Se", 0.9881, 0.1474, 0.9945], ["Se", 0.9858, 0.1474, 0.127], ["Mo", 0.4834, 0.8104, 0.0609], ["Se", 0.1555, 0.4825, 0.9952], ["Se", 0.1539, 0.48, 0.1276], ["Mo", 0.4866, 0.3137, 0.0603], ["Se", 0.1535, 0.981, 0.9955], ["Se", 0.1542, 0.9819, 0.1281], ["Mo", 0.6543, 0.6476, 0.0606], ["Se", 0.3191, 0.3131, 0.9948], ["Se", 0.3213, 0.3145, 0.1273], ["Mo", 0.8216, 0.9799, 0.0602], ["Se", 0.4867, 0.6454, 0.9948], ["Se", 0.4875, 0.6473, 0.1273], ["Mo", 0.654, 0.1497, 0.0592], ["Se", 0.3173, 0.8136, 0.996], ["Se", 0.32, 0.8143, 0.128], ["Mo", 0.8221, 0.4826, 0.0605], ["Se", 0.4854, 0.1467, 0.9938], ["Se", 0.4891, 0.1487, 0.1262], ["Mo", 0.9878, 0.8141, 0.0621], ["Se", 0.6538, 0.4808, 0.9942], ["Se", 0.6547, 0.4804, 0.1256], ["Mo", 0.9888, 0.315, 0.0606], ["Se", 0.6511, 0.9763, 0.9959], ["Se", 0.6517, 0.9818, 0.1232], ["Al", 0.0216, 0.0164, 0.5503], ["Al", 0.7577, 0.8075, 0.383], ["N", 0.7437, 0.4318, 0.3182], ["O", 0.0757, 0.0792, 0.4853], ["N", 0.5697, 0.8718, 0.7109], ["N", 0.9708, 0.3048, 0.5461], ["Al", 0.9847, 0.1507, 0.7227], ["Al", 0.1583, 0.9349, 0.7207], ["N", 0.1703, 0.1994, 0.3913], ["N", 0.7152, 0.1905, 0.5125], ["N", 0.9991, 0.597, 0.849], ["O", 0.5098, 0.2167, 0.6228], ["O", 0.4441, 0.3539, 0.3505], ["O", 0.8303, 0.0493, 0.6899], ["N", 0.0495, 0.3314, 0.8599], ["Al", 0.0177, 0.4848, 0.4107], ["Al", 0.7603, 0.438, 0.3938], ["Al", 0.1215, 0.4329, 0.2901], ["N", 0.0357, 0.3135, 0.6846], ["O", 0.7284, 0.8519, 0.8808], ["N", 0.4685, 0.8028, 0.8795], ["Al", 0.0537, 0.7688, 0.8252], ["Al", 0.236, 0.9055, 0.5883], ["Al", 0.0895, 0.5059, 0.8332], ["Al", 0.6531, 0.1974, 0.644], ["N", 0.7658, 0.319, 0.8117], ["O", 0.3639, 0.5336, 0.3799], ["Al", 0.0115, 0.885, 0.3082], ["Al", 0.5668, 0.8642, 0.4557], ["Al", 0.2387, 0.7159, 0.4321], ["N", 0.8344, 0.4731, 0.7164], ["Al", 0.1594, 0.6769, 0.7322], ["Al", 0.3905, 0.3582, 0.2809], ["Al", 0.2414, 0.1875, 0.756], ["O", 0.489, 0.6927, 0.2921], ["O", 0.1957, 0.3152, 0.7696], ["Al", 0.1373, 0.4328, 0.5177], ["Al", 0.7293, 0.5876, 0.2979], ["Al", 0.1719, 0.7313, 0.3252], ["O", 0.8496, 0.0049, 0.5407], ["Al", 0.4514, 0.425, 0.6986], ["Al", 0.8384, 0.3508, 0.2851], ["O", 0.312, 0.0548, 0.7576], ["N", 0.1685, 0.8243, 0.463], ["Al", 0.7867, 0.7483, 0.8617], ["N", 0.5689, 0.4735, 0.2561], ["N", 0.9385, 0.573, 0.5527], ["O", 0.4651, 0.6163, 0.5456], ["Al", 0.5277, 0.3442, 0.4801], ["N", 0.8704, 0.7391, 0.2753], ["Al", 0.4073, 0.5509, 0.6151], ["Al", 0.2097, 0.3095, 0.8432], ["Al", 0.6981, 0.8263, 0.5384], ["Al", 0.2257, 0.2223, 0.4637], ["N", 0.7329, 0.1195, 0.8854], ["N", 0.0029, 0.0419, 0.2975], ["Al", 0.2073, 0.382, 0.3983], ["N", 0.7164, 0.9823, 0.2413], ["N", 0.575, 0.014, 0.4247], ["N", 0.0611, 0.7642, 0.7462], ["N", 0.3346, 0.781, 0.3705], ["Al", 0.6216, 0.1669, 0.8427], ["O", 0.9, 0.1257, 0.4328], ["N", 0.5469, 0.4085, 0.7584], ["Al", 0.3575, 0.6545, 0.3337], ["Al", 0.6418, 0.9347, 0.8646], ["N", 0.9505, 0.8464, 0.8341], ["Al", 0.9766, 0.435, 0.7091], ["O", 0.667, 0.6336, 0.3565], ["O", 0.7752, 0.7156, 0.5332], ["N", 0.1884, 0.1357, 0.8302], ["Al", 0.9983, 0.7486, 0.4158], ["Al", 0.8713, 0.2115, 0.8342], ["N", 0.0442, 0.124, 0.6098], ["Al", 0.9159, 0.7219, 0.5656], ["N", 0.2315, 0.354, 0.2841], ["Al", 0.7258, 0.9927, 0.7497], ["O", 0.8662, 0.6734, 0.6382], ["O", 0.3897, 0.7068, 0.4679], ["Al", 0.4058, 0.1457, 0.6807], ["N", 0.0689, 0.3849, 0.3656], ["Al", 0.8902, 0.6544, 0.7169], ["Al", 0.9124, 0.5369, 0.628], ["Al", 0.5757, 0.8691, 0.6391], ["O", 0.6875, 0.2555, 0.24], ["Al", 0.2151, 0.6215, 0.6168], ["N", 0.9478, 0.873, 0.3894], ["N", 0.3213, 0.2481, 0.6873], ["N", 0.0767, 0.0471, 0.725], ["N", 0.2422, 0.3895, 0.4737], ["Al", 0.4045, 0.7454, 0.5437], ["N", 0.6525, 0.0503, 0.6166], ["O", 0.3909, 0.0087, 0.5434], ["Al", 0.3458, 0.0179, 0.2935], ["N", 0.7705, 0.3649, 0.616], ["N", 0.1214, 0.5556, 0.4725], ["Al", 0.4837, 0.949, 0.7474], ["O", 0.7505, 0.6836, 0.7225], ["Al", 0.4088, 0.5502, 0.4803], ["Al", 0.3129, 0.0734, 0.8339], ["Al", 0.5065, 0.3806, 0.8397], ["Al", 0.1969, 0.4322, 0.7242], ["Al", 0.8951, 0.238, 0.3802], ["Al", 0.827, 0.0192, 0.6198], ["N", 0.535, 0.6712, 0.7939], ["N", 0.0483, 0.6417, 0.379], ["Al", 0.4636, 0.9614, 0.3682], ["Al", 0.8235, 0.4923, 0.8386], ["O", 0.3858, 0.0669, 0.3632], ["N", 0.3328, 0.7815, 0.7605], ["N", 0.239, 0.8845, 0.8518], ["N", 0.8944, 0.0907, 0.7898], ["Al", 0.4278, 0.2175, 0.3935], ["Al", 0.5983, 0.3279, 0.2697], ["N", 0.0698, 0.8873, 0.5622], ["N", 0.6096, 0.0187, 0.7998], ["N", 0.5568, 0.5082, 0.6357], ["Al", 0.7044, 0.6401, 0.4697], ["N", 0.4069, 0.1957, 0.2642], ["O", 0.7208, 0.9043, 0.3382], ["Al", 0.8462, 0.0385, 0.295], ["N", 0.5714, 0.8871, 0.5296], ["O", 0.2137, 0.6103, 0.2946], ["Al", 0.4233, 0.6108, 0.8527], ["Al", 0.325, 0.7816, 0.8373], ["N", 0.8122, 0.1818, 0.3153], ["N", 0.5982, 0.3043, 0.4219], ["N", 0.704, 0.5606, 0.8429], ["N", 0.3579, 0.18, 0.4671], ["Al", 0.5097, 0.5135, 0.3827], ["Al", 0.1011, 0.6759, 0.5169], ["Al", 0.6698, 0.197, 0.4423], ["N", 0.1722, 0.8803, 0.297], ["N", 0.369, 0.537, 0.696], ["Al", 0.6637, 0.1029, 0.2666], ["Al", 0.8321, 0.3635, 0.5461], ["O", 0.6284, 0.4007, 0.5349], ["N", 0.8436, 0.3424, 0.4184], ["N", 0.2188, 0.4696, 0.5897], ["Al", 0.577, 0.0441, 0.5483], ["Al", 0.7077, 0.6806, 0.6509], ["Al", 0.1376, 0.1952, 0.3188], ["Al", 0.2964, 0.9989, 0.4848], ["Al", 0.5848, 0.8614, 0.2883], ["N", 0.501, 0.9774, 0.2945], ["Al", 0.8606, 0.1545, 0.5038], ["N", 0.4848, 0.2063, 0.8504], ["Al", 0.1638, 0.1077, 0.6548], ["O", 0.4131, 0.7232, 0.621], ["O", 0.5725, 0.1716, 0.7122], ["Al", 0.4507, 0.7005, 0.7386], ["N", 0.2472, 0.9895, 0.6541], ["Al", 0.0664, 0.3029, 0.6103], ["N", 0.0809, 0.5926, 0.6634], ["Al", 0.6339, 0.5928, 0.7773], ["Al", 0.0063, 0.047, 0.4169], ["N", 0.7095, 0.8268, 0.6172], ["O", 0.8223, 0.6038, 0.4347], ["Al", 0.0068, 0.0136, 0.8087], ["Al", 0.6091, 0.3894, 0.6028], ["N", 0.5291, 0.5007, 0.4551], ["Al", 0.6745, 0.3435, 0.7497], ["N", 0.383, 0.4324, 0.8626], ["O", 0.2591, 0.6048, 0.8516], ["O", 0.9874, 0.4151, 0.2527], ["N", 0.2417, 0.7468, 0.5656], ["N", 0.108, 0.5078, 0.7605], ["N", 0.6817, 0.7908, 0.4511], ["H", 0.9072, 0.7307, 0.2394], ["H", 0.5721, 0.5125, 0.2193], ["H", 0.7302, 0.956, 0.2046], ["H", 0.3924, 0.182, 0.2237], ["H", 0.7646, 0.1497, 0.9233], ["H", 0.4393, 0.7933, 0.9183], ["H", 0.2237, 0.8794, 0.8923], ["H", 0.043, 0.3365, 0.9005]]}, "structure_after_r2scan": {"lattice_angstrom": [[11.46, 0.0, 0.0], [-5.73, 9.924, 0.0], [0.0, 0.0, 25.052]], "sites_fractional": [["Mo", 0.127, 0.5986, 0.0629], ["Se", 0.799, 0.2726, 0.9974], ["Se", 0.7977, 0.2657, 0.1279], ["Mo", 0.2957, 0.9329, 0.0619], ["Se", 0.962, 0.5998, 0.9961], ["Se", 0.9625, 0.6002, 0.1302], ["Mo", 0.1288, 0.0994, 0.0615], ["Se", 0.7975, 0.7647, 0.9948], ["Se", 0.7941, 0.7659, 0.1279], ["Mo", 0.2967, 0.4325, 0.0611], ["Se", 0.9631, 0.0997, 0.9943], ["Se", 0.9617, 0.0979, 0.128], ["Mo", 0.4587, 0.7629, 0.0602], ["Se", 0.1296, 0.4339, 0.996], ["Se", 0.1304, 0.4319, 0.1285], ["Mo", 0.4611, 0.2645, 0.0609], ["Se", 0.1285, 0.9322, 0.9956], ["Se", 0.1296, 0.9337, 0.1286], ["Mo", 0.6283, 0.5994, 0.0609], ["Se", 0.295, 0.265, 0.9943], ["Se", 0.2957, 0.2661, 0.1277], ["Mo", 0.7964, 0.9321, 0.0604], ["Se", 0.4618, 0.5982, 0.9939], ["Se", 0.4617, 0.5994, 0.1274], ["Mo", 0.6289, 0.1011, 0.061], ["Se", 0.2901, 0.764, 0.9957], ["Se", 0.2956, 0.7657, 0.1284], ["Mo", 0.7971, 0.4353, 0.0631], ["Se", 0.4615, 0.0983, 0.9944], ["Se", 0.4628, 0.0993, 0.1279], ["Mo", 0.9624, 0.7654, 0.0625], ["Se", 0.6297, 0.4322, 0.9951], ["Se", 0.6272, 0.4319, 0.1272], ["Mo", 0.964, 0.2657, 0.0619], ["Se", 0.6287, 0.9328, 0.9955], ["Se", 0.6245, 0.9296, 0.1242], ["Al", 0.0268, 0.0256, 0.5499], ["Al", 0.763, 0.8205, 0.3825], ["N", 0.7498, 0.4453, 0.3178], ["O", 0.0813, 0.0897, 0.485], ["N", 0.575, 0.8783, 0.7108], ["N", 0.9779, 0.3141, 0.5459], ["Al", 0.9886, 0.1582, 0.7222], ["Al", 0.1631, 0.9427, 0.7208], ["N", 0.1746, 0.2109, 0.3908], ["N", 0.7221, 0.202, 0.5125], ["N", 0.0032, 0.6042, 0.8495], ["O", 0.5144, 0.2272, 0.624], ["O", 0.4489, 0.3649, 0.3506], ["O", 0.8345, 0.0571, 0.6896], ["N", 0.0524, 0.3374, 0.8597], ["Al", 0.0237, 0.4967, 0.4103], ["Al", 0.7665, 0.451, 0.3936], ["Al", 0.127, 0.4442, 0.2895], ["N", 0.0403, 0.3219, 0.6847], ["O", 0.7359, 0.8609, 0.8822], ["N", 0.4733, 0.8079, 0.8792], ["Al", 0.0585, 0.7762, 0.8253], ["Al", 0.2406, 0.9151, 0.5879], ["Al", 0.0936, 0.5129, 0.8334], ["Al", 0.6571, 0.2064, 0.6439], ["N", 0.7703, 0.3261, 0.8116], ["O", 0.3702, 0.5462, 0.3788], ["Al", 0.0175, 0.898, 0.308], ["Al", 0.5704, 0.8752, 0.4556], ["Al", 0.2424, 0.727, 0.4306], ["N", 0.8393, 0.4818, 0.7155], ["Al", 0.164, 0.6846, 0.7322], ["Al", 0.396, 0.3704, 0.281], ["Al", 0.2447, 0.1947, 0.7562], ["O", 0.4934, 0.7055, 0.2892], ["O", 0.2001, 0.3232, 0.7699], ["Al", 0.1436, 0.4433, 0.5174], ["Al", 0.7348, 0.6005, 0.2981], ["Al", 0.1792, 0.7441, 0.3245], ["O", 0.8552, 0.0152, 0.5407], ["Al", 0.4554, 0.4332, 0.699], ["Al", 0.844, 0.3633, 0.2852], ["O", 0.3153, 0.0639, 0.7581], ["N", 0.1745, 0.8361, 0.4629], ["Al", 0.7918, 0.7559, 0.8626], ["N", 0.5747, 0.4877, 0.2564], ["N", 0.944, 0.582, 0.5531], ["O", 0.4685, 0.626, 0.5453], ["Al", 0.5329, 0.3564, 0.4794], ["N", 0.8778, 0.7507, 0.2751], ["Al", 0.4125, 0.5612, 0.615], ["Al", 0.2131, 0.3162, 0.8433], ["Al", 0.7038, 0.8366, 0.5376], ["Al", 0.2313, 0.2326, 0.463], ["N", 0.735, 0.1234, 0.8854], ["N", 0.0068, 0.0543, 0.2972], ["Al", 0.2137, 0.3942, 0.3978], ["N", 0.7221, 0.9977, 0.2405], ["N", 0.5774, 0.0259, 0.4255], ["N", 0.0659, 0.772, 0.7465], ["N", 0.342, 0.793, 0.3697], ["Al", 0.6252, 0.1733, 0.8428], ["O", 0.9059, 0.1379, 0.4326], ["N", 0.552, 0.4164, 0.7589], ["Al", 0.364, 0.6663, 0.3323], ["Al", 0.6464, 0.9398, 0.8643], ["N", 0.9542, 0.8526, 0.8334], ["Al", 0.9811, 0.4431, 0.7093], ["O", 0.6717, 0.6474, 0.3561], ["O", 0.7811, 0.7259, 0.5325], ["N", 0.192, 0.1425, 0.8301], ["Al", 0.006, 0.7617, 0.4157], ["Al", 0.8745, 0.2174, 0.8343], ["N", 0.05, 0.1337, 0.6098], ["Al", 0.9203, 0.7305, 0.5659], ["N", 0.2364, 0.3647, 0.2832], ["Al", 0.7305, 0.9983, 0.7495], ["O", 0.8696, 0.6815, 0.6383], ["O", 0.3954, 0.7181, 0.4674], ["Al", 0.4102, 0.1542, 0.6816], ["N", 0.0747, 0.3964, 0.3649], ["Al", 0.8943, 0.6634, 0.717], ["Al", 0.9157, 0.5446, 0.6287], ["Al", 0.5806, 0.8778, 0.6389], ["O", 0.6936, 0.2696, 0.24], ["Al", 0.2194, 0.6309, 0.6168], ["N", 0.9535, 0.8851, 0.3889], ["N", 0.3252, 0.2565, 0.6878], ["N", 0.0808, 0.0548, 0.7248], ["N", 0.2488, 0.4007, 0.4731], ["Al", 0.4096, 0.7556, 0.5434], ["N", 0.6575, 0.0596, 0.6166], ["O", 0.3967, 0.0195, 0.543], ["Al", 0.3521, 0.0305, 0.2929], ["N", 0.7742, 0.3734, 0.6153], ["N", 0.1272, 0.5663, 0.4721], ["Al", 0.4894, 0.9554, 0.7473], ["O", 0.7541, 0.6917, 0.7227], ["Al", 0.4151, 0.5625, 0.4797], ["Al", 0.3171, 0.0808, 0.8342], ["Al", 0.5111, 0.3879, 0.8403], ["Al", 0.2012, 0.4404, 0.7248], ["Al", 0.9011, 0.2504, 0.3799], ["Al", 0.8317, 0.0287, 0.6194], ["N", 0.5405, 0.6796, 0.7945], ["N", 0.0581, 0.6555, 0.3791], ["Al", 0.4698, 0.9735, 0.3677], ["Al", 0.8277, 0.4993, 0.8387], ["O", 0.3919, 0.0787, 0.3627], ["N", 0.3379, 0.7894, 0.7603], ["N", 0.2444, 0.8917, 0.8517], ["N", 0.8982, 0.0972, 0.7895], ["Al", 0.4354, 0.2293, 0.393], ["Al", 0.6046, 0.3422, 0.2689], ["N", 0.0736, 0.8963, 0.5632], ["N", 0.6152, 0.0261, 0.7996], ["N", 0.5603, 0.5173, 0.636], ["Al", 0.7108, 0.6519, 0.4688], ["N", 0.4132, 0.2092, 0.2642], ["O", 0.7245, 0.9153, 0.3372], ["Al", 0.8502, 0.0516, 0.2948], ["N", 0.577, 0.8977, 0.5296], ["O", 0.2187, 0.6217, 0.294], ["Al", 0.4273, 0.6172, 0.8531], ["Al", 0.33, 0.7885, 0.8371], ["N", 0.8164, 0.1947, 0.3153], ["N", 0.6051, 0.3171, 0.4216], ["N", 0.7085, 0.5679, 0.8435], ["N", 0.3644, 0.1914, 0.4661], ["Al", 0.5151, 0.5252, 0.382], ["Al", 0.1067, 0.6857, 0.5167], ["Al", 0.6763, 0.2097, 0.4425], ["N", 0.1781, 0.8931, 0.2969], ["N", 0.3734, 0.5454, 0.6964], ["Al", 0.6686, 0.1167, 0.2663], ["Al", 0.8411, 0.3733, 0.5465], ["O", 0.6271, 0.4111, 0.5353], ["N", 0.8495, 0.355, 0.4178], ["N", 0.2245, 0.4794, 0.5899], ["Al", 0.5828, 0.0549, 0.548], ["Al", 0.7114, 0.6896, 0.6509], ["Al", 0.1425, 0.2069, 0.3183], ["Al", 0.3062, 0.0111, 0.4834], ["Al", 0.5896, 0.8741, 0.2866], ["N", 0.5059, 0.9898, 0.2937], ["Al", 0.8662, 0.1639, 0.5036], ["N", 0.4891, 0.2136, 0.851], ["Al", 0.1686, 0.1157, 0.6549], ["O", 0.4181, 0.7329, 0.6211], ["O", 0.5769, 0.1789, 0.7125], ["Al", 0.4553, 0.7075, 0.7389], ["N", 0.2531, 0.998, 0.6545], ["Al", 0.0728, 0.3126, 0.6104], ["N", 0.0851, 0.601, 0.6634], ["Al", 0.639, 0.6008, 0.7778], ["Al", 0.0119, 0.0589, 0.4165], ["N", 0.7149, 0.8363, 0.6167], ["O", 0.829, 0.616, 0.4339], ["Al", 0.0104, 0.0202, 0.8084], ["Al", 0.6138, 0.3987, 0.6029], ["N", 0.5354, 0.5132, 0.4542], ["Al", 0.6797, 0.3519, 0.7496], ["N", 0.3866, 0.4389, 0.8632], ["O", 0.2632, 0.6116, 0.8513], ["O", 0.9919, 0.4241, 0.252], ["N", 0.2473, 0.7567, 0.5655], ["N", 0.1117, 0.5158, 0.7608], ["N", 0.6874, 0.8032, 0.451], ["H", 0.9199, 0.7352, 0.2419], ["H", 0.5765, 0.5326, 0.2212], ["H", 0.7404, 0.9742, 0.204], ["H", 0.3972, 0.1958, 0.2238], ["H", 0.7661, 0.1508, 0.9234], ["H", 0.4439, 0.8012, 0.9179], ["H", 0.2291, 0.886, 0.8922], ["H", 0.0471, 0.3441, 0.9003]]}, "definitions": "The barrier for holes is the channel's valence edge less the insulator's, and that for electrons is the insulator's conduction edge less the channel's. By our own rule, the glass's valence edge passes over one filled level for every 20 anions, which in oxides usually puts it 0.2 to 0.7 eV under the highest, and with nitrogen can put it further. Its conduction edge passes over up to as many empty levels that are spread over fewer than ten atoms.", "run_times": ["r²SCAN and HSE06 on the channel in our DFT code, 2 runs (3 to 12 atoms): 10 to 58 s each on 16 vCPUs (AMD EPYC).", "melt, quench and vibrations of the glass with PET-MAD, 6 runs (135 atoms): 2,981 to 3,969 s each on 4 vCPUs (AMD EPYC).", "r²SCAN relaxation of the glass in our DFT code, 6 runs (135 atoms): 101 to 313 s each on 16 vCPUs (AMD EPYC, Intel Xeon).", "levels of the glass in our DFT code, once with HSE06 and twice with dielectric-dependent PBE0, 6 runs (135 atoms): 125 to 267 s each on 16 vCPUs (AMD EPYC).", "melt and quench of the film with PET-MAD, 16 runs (176 atoms): 951 to 3,625 s each on 4 vCPUs (AMD EPYC, Intel Xeon).", "relaxation of the sheet on the film with PET-MAD and D3, 16 runs (212 atoms): 435 to 797 s each on 4 vCPUs (AMD EPYC).", "r²SCAN+rVV10 relaxation of the stack in our DFT code, 16 runs (212 atoms): 73 to 247 s each on 16 vCPUs (AMD EPYC, Intel Xeon)."]}